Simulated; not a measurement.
{"material": "Ru on α-Ga₂O₃(11-20)", "family": "contacts to zinc oxide and gallium oxide", "design": {"semiconductor": "alpha-Ga2O3", "face": "(11-20)", "contact": "Ru"}, "name": "Ru on α-Ga₂O₃(11-20)", "semiconductor": "alpha-Ga2O3", "semiconductor_face": "(11-20)", "contact": "Ru", "contact_structure": "hcp", "contact_space_group": "P6_3/mmc", "spin": "none, so any magnetic order is left out", "terminating_element": null, "segregated_element": null, "method": "Periodic cells of alternating semiconductor and contact, each with two interfaces and its own orientation of the contact, which takes the strain. The learned potential PET-MAD chose each cell's endings and arrangement. Our DFT code then relaxed all but the semiconductor's middle in r²SCAN (PAW, 480 eV). A barrier joins r²SCAN's Fermi level to the bulk's HSE06 band edges through the electrostatic potential in that middle, with spin–orbit coupling in the valence edge. It and the interface energy are means of the cell's two interfaces. The interface energy is against the bulk semiconductor and the strained contact, whose strain energy is the learned potential's, at the chemical potentials given, which are in the middle of any range that is left free, and against the pure element for any added atoms. That with no reservoir has each cell at the potentials that favour it least, of those that the two crystals allow. A relaxation has settled once its forces are under 0.12 eV/Å and the next step promises under 0.03 eV, or once they are under 0.35 eV/Å and two steps have gained under 0.03 eV.", "check_against_measurements": {"summary": "This method failed its comparison with measurements on such contacts. Against published electron barriers of 28 contacts on ZnO and β-Ga₂O₃, it was 0.57 eV off (root mean square), and 0.28 eV too low on average. The difference between two contacts was 0.75 eV off, which is worse than the 0.25 eV of predicting none, as it makes barriers vary with the metal far more than measured ones do. Compounds and interface energies are unchecked. That comparison came before the search was made to favour stoichiometric faces, and a rerun of most of its cases was still worse than predicting none. The calculated gaps of ZnO and β-Ga₂O₃ are only 2.50 and 4.19 eV, against a measured 3.35 (as quoted in Allen's thesis, University of Canterbury, 2008) and 4.88 (as quoted by Mock et al., Physical Review B 96, 245205, 2017), so hole barriers are probably too low. So these values are this method's, and aren't known to be a real contact's.", "properties": {}}, "notes": ["with one cell, the barrier is that of the arrangement found, and another search could give a different one", "every interface is clean and at 0 K; the search lets the outer 3 to 4 Å of each crystal mix, which for a reactive metal can take up most or all of the contact, as that may be only 11 Å thick", "the search is short and can miss the lowest arrangement, and the barriers have no image lowering or band bending", "the k-mesh is shifted to leave out the zone's centre, so states at a band's very edge aren't sampled; a negative barrier means that the Fermi level lies in the band, and its size is rough", "VASP supplied the band edges' small steps from the k-mesh to the true extrema, and the spin–orbit shift", "in choosing the cells, any more or less O than a stoichiometric face has was priced at whichever end of the semiconductor's range of chemical potentials favours it least"], "electron_barrier_eV": 1.0, "hole_barrier_eV": 3.63, "hse06_band_gap_eV": 4.62, "interface_energy_J_per_m2": 3.04, "interface_energy_with_no_reservoir_J_per_m2": 3.04, "values_are": "means over the cells", "cells_without_a_result": 0, "barrier_standard_error_eV": 0.27, "barrier_standard_error_is": "from the 0.27 eV by which such a contact's cells usually scatter", "chemical_potentials_against_the_elements_eV": {"Ga": -2.59, "O": -1.72, "Ru": 0.0}, "cells": [{"contact_face": "(0001)", "contact_strains_percent": [6.4, -4.3], "area_angstrom2": 38.7, "formula": "Ga32O48Ru48", "electron_barrier_eV": 1.0, "hole_barrier_eV": 3.63, "interface_energy_J_per_m2": 3.04, "k_mesh": [6, 4, 1], "largest_force_eV_per_angstrom": 0.09, "relaxation_settled": true, "thickest_mixed_layer_angstrom": 0.0, "contact_atoms": 48, "contact_atoms_over_3.6_angstrom_from_the_semiconductors": 36, "structure_from_the_learned_potential": {"lattice_angstrom": [[5.325, 0.0, 0.0], [0.659, 7.264, 0.0], [-0.016, 3.226, 38.056]], "species": ["Ru", "Ru", "Ru", "Ru", "Ru", "Ru", "Ru", "Ru", "Ru", "Ru", "Ru", "Ru", "O", "O", "O", "Ga", "Ga", "Ga", "Ga", "O", "O", "O", "O", "O", "O", "Ga", "Ga", "Ga", "Ga", "O", "O", "O", "O", "O", "O", "Ga", "Ga", "Ga", "Ga", "O", "O", "O", "O", "O", "O", "Ga", "Ga", "Ga", "Ga", "O", "O", "O", "O", "O", "O", "Ga", "Ga", "Ga", "Ga", "O", "O", "O", "O", "O", "O", "Ga", "Ga", "Ga", "Ga", "O", "O", "O", "O", "O", "O", "Ga", "Ga", "Ga", "Ga", "O", "O", "O", "O", "O", "O", "Ga", "Ga", "Ga", "Ga", "O", "O", "O", "Ru", "Ru", "Ru", "Ru", "Ru", "Ru", "Ru", "Ru", "Ru", "Ru", "Ru", "Ru", "Ru", "Ru", "Ru", "Ru", "Ru", "Ru", "Ru", "Ru", "Ru", "Ru", "Ru", "Ru", "Ru", "Ru", "Ru", "Ru", "Ru", "Ru", "Ru", "Ru", "Ru", "Ru", "Ru", "Ru"], "cartesian_positions_angstrom": [[2.47, 3.442, -13.697], [1.465, 0.963, -13.712], [4.111, 0.987, -13.7], [3.652, 5.843, -13.691], [5.131, 3.469, -13.696], [0.999, 5.827, -13.671], [5.431, 1.856, -11.711], [2.755, 1.833, -11.646], [4.986, 6.693, -11.619], [3.803, 4.303, -11.628], [1.144, 4.263, -11.598], [2.326, 6.671, -11.647], [2.736, 1.815, -9.616], [5.212, 6.705, -9.544], [1.096, 4.331, -9.498], [4.376, 4.58, -9.202], [1.576, 6.154, -8.686], [4.176, 1.062, -8.677], [1.361, 2.635, -8.632], [4.756, 2.881, -8.117], [0.861, 0.748, -8.006], [3.215, 5.471, -7.943], [0.575, 5.469, -7.182], [3.514, 0.702, -6.966], [2.147, 2.951, -6.966], [4.4, 6.17, -6.28], [1.973, 4.698, -6.184], [1.639, 1.02, -6.219], [4.027, 2.589, -6.244], [3.884, 4.355, -5.528], [2.488, 6.527, -5.496], [5.496, 1.823, -5.293], [2.829, 1.82, -4.734], [1.203, 4.338, -4.49], [5.129, 6.549, -4.521], [1.357, 2.582, -3.738], [4.298, 1.05, -3.738], [4.627, 4.682, -3.738], [1.687, 6.214, -3.738], [0.873, 0.713, -2.982], [4.781, 2.919, -2.982], [3.157, 5.448, -2.76], [5.819, 5.448, -2.225], [3.536, 0.713, -2.003], [2.119, 2.919, -2.003], [4.349, 6.214, -1.246], [1.965, 4.682, -1.246], [1.635, 1.05, -1.246], [4.019, 2.582, -1.246], [3.865, 4.345, -0.489], [2.449, 6.551, -0.489], [5.49, 1.816, -0.267], [2.827, 1.816, 0.267], [1.203, 4.345, 0.489], [5.111, 6.551, 0.489], [1.357, 2.582, 1.246], [4.298, 1.05, 1.246], [4.627, 4.682, 1.246], [1.687, 6.214, 1.246], [0.873, 0.713, 2.003], [4.781, 2.919, 2.003], [3.157, 5.448, 2.225], [0.494, 5.448, 2.76], [3.536, 0.713, 2.982], [2.119, 2.919, 2.982], [4.349, 6.214, 3.738], [1.965, 4.682, 3.738], [1.635, 1.05, 3.738], [4.019, 2.582, 3.738], [3.848, 4.346, 4.52], [2.45, 6.557, 4.49], [5.488, 1.811, 4.734], [2.823, 1.808, 5.292], [1.164, 4.368, 5.496], [5.093, 6.541, 5.527], [4.292, 1.044, 6.246], [1.353, 2.611, 6.22], [1.679, 6.198, 6.184], [4.578, 4.723, 6.279], [0.849, 0.681, 6.966], [4.804, 2.928, 6.97], [3.078, 5.423, 7.177], [0.44, 5.427, 7.941], [2.134, 2.885, 8.008], [3.562, 0.75, 8.114], [1.634, 0.996, 8.631], [4.141, 2.569, 8.682], [2.081, 4.742, 8.685], [4.604, 6.321, 9.202], [2.561, 6.562, 9.495], [3.769, 4.194, 9.543], [0.255, 1.806, 9.613], [1.333, 4.225, 11.65], [2.52, 6.635, 11.594], [5.184, 6.59, 11.625], [4.0, 4.211, 11.618], [0.258, 1.803, 11.642], [2.905, 1.776, 11.702], [2.66, 5.074, 13.673], [3.197, 0.164, 13.691], [5.332, 5.058, 13.694], [4.228, 2.642, 13.696], [1.553, 2.664, 13.71], [0.532, 0.192, 13.693], [0.282, 1.8, 15.835], [1.37, 4.243, 15.851], [2.534, 6.626, 15.844], [2.943, 1.793, 15.83], [4.032, 4.24, 15.844], [5.195, 6.627, 15.842], [1.591, 2.64, 17.951], [2.696, 5.06, 17.976], [3.158, 0.21, 17.963], [4.252, 2.642, 17.948], [5.355, 5.06, 17.977], [0.496, 0.21, 17.963], [0.297, 1.802, 20.079], [1.408, 4.217, 20.101], [2.489, 6.653, 20.095], [2.962, 1.802, 20.078], [4.073, 4.215, 20.105], [5.152, 6.653, 20.095], [1.62, 2.618, 22.203], [2.72, 5.056, 22.218], [3.114, 0.24, 22.214], [4.283, 2.62, 22.211], [5.385, 5.063, 22.224], [0.45, 0.239, 22.213]]}, "structure_relaxed_in_r2scan": {"lattice_angstrom": [[5.325, 0.0, 0.0], [0.659, 7.264, 0.0], [-0.059, 3.14, 37.969]], "species": ["Ru", "Ru", "Ru", "Ru", "Ru", "Ru", "Ru", "Ru", "Ru", "Ru", "Ru", "Ru", "O", "O", "O", "Ga", "Ga", "Ga", "Ga", "O", "O", "O", "O", "O", "O", "Ga", "Ga", "Ga", "Ga", "O", "O", "O", "O", "O", "O", "Ga", "Ga", "Ga", "Ga", "O", "O", "O", "O", "O", "O", "Ga", "Ga", "Ga", "Ga", "O", "O", "O", "O", "O", "O", "Ga", "Ga", "Ga", "Ga", "O", "O", "O", "O", "O", "O", "Ga", "Ga", "Ga", "Ga", "O", "O", "O", "O", "O", "O", "Ga", "Ga", "Ga", "Ga", "O", "O", "O", "O", "O", "O", "Ga", "Ga", "Ga", "Ga", "O", "O", "O", "Ru", "Ru", "Ru", "Ru", "Ru", "Ru", "Ru", "Ru", "Ru", "Ru", "Ru", "Ru", "Ru", "Ru", "Ru", "Ru", "Ru", "Ru", "Ru", "Ru", "Ru", "Ru", "Ru", "Ru", "Ru", "Ru", "Ru", "Ru", "Ru", "Ru", "Ru", "Ru", "Ru", "Ru", "Ru", "Ru"], "cartesian_positions_angstrom": [[2.542, 3.492, -13.681], [1.462, 1.059, -13.684], [4.129, 1.07, -13.669], [3.678, 5.911, -13.704], [5.206, 3.494, -13.679], [1.024, 5.902, -13.666], [5.442, 1.895, -11.688], [2.762, 1.9, -11.634], [5.015, 6.717, -11.627], [3.844, 4.358, -11.662], [1.189, 4.316, -11.599], [2.344, 6.729, -11.68], [2.705, 1.806, -9.595], [5.211, 6.704, -9.514], [1.103, 4.362, -9.459], [4.341, 4.593, -9.219], [1.526, 6.143, -8.619], [4.167, 1.072, -8.684], [1.344, 2.65, -8.625], [4.748, 2.878, -8.099], [0.852, 0.742, -7.974], [3.186, 5.464, -7.878], [0.558, 5.457, -7.122], [3.514, 0.705, -6.954], [2.138, 2.942, -6.947], [4.379, 6.17, -6.278], [1.985, 4.69, -6.178], [1.638, 1.022, -6.222], [4.03, 2.584, -6.255], [3.883, 4.342, -5.502], [2.488, 6.534, -5.469], [5.491, 1.824, -5.271], [2.83, 1.819, -4.71], [1.207, 4.34, -4.47], [5.123, 6.545, -4.5], [1.357, 2.582, -3.738], [4.298, 1.05, -3.738], [4.627, 4.682, -3.738], [1.687, 6.214, -3.738], [0.873, 0.713, -2.982], [4.781, 2.919, -2.982], [3.157, 5.448, -2.76], [5.819, 5.448, -2.225], [3.536, 0.713, -2.003], [2.119, 2.919, -2.003], [4.349, 6.214, -1.246], [1.965, 4.682, -1.246], [1.635, 1.05, -1.246], [4.019, 2.582, -1.246], [3.865, 4.345, -0.489], [2.449, 6.551, -0.489], [5.49, 1.816, -0.267], [2.827, 1.816, 0.267], [1.203, 4.345, 0.489], [5.111, 6.551, 0.489], [1.357, 2.582, 1.246], [4.298, 1.05, 1.246], [4.627, 4.682, 1.246], [1.687, 6.214, 1.246], [0.873, 0.713, 2.003], [4.781, 2.919, 2.003], [3.157, 5.448, 2.225], [0.494, 5.448, 2.76], [3.536, 0.713, 2.982], [2.119, 2.919, 2.982], [4.349, 6.214, 3.738], [1.965, 4.682, 3.738], [1.635, 1.05, 3.738], [4.019, 2.582, 3.738], [3.853, 4.351, 4.499], [2.446, 6.556, 4.469], [5.488, 1.813, 4.711], [2.827, 1.812, 5.271], [1.167, 4.366, 5.472], [5.094, 6.557, 5.504], [4.287, 1.051, 6.255], [1.357, 2.613, 6.222], [1.668, 6.211, 6.176], [4.6, 4.729, 6.276], [0.855, 0.694, 6.947], [4.806, 2.931, 6.952], [3.096, 5.444, 7.117], [0.468, 5.44, 7.878], [2.143, 2.899, 7.973], [3.575, 0.762, 8.102], [1.652, 0.988, 8.624], [4.156, 2.566, 8.683], [2.131, 4.762, 8.614], [4.643, 6.311, 9.223], [2.558, 6.541, 9.458], [3.764, 4.195, 9.516], [0.294, 1.833, 9.595], [1.329, 4.185, 11.685], [2.48, 6.6, 11.602], [5.148, 6.557, 11.665], [3.982, 4.197, 11.628], [0.248, 1.752, 11.636], [2.891, 1.757, 11.692], [2.651, 5.013, 13.67], [3.129, 0.16, 13.682], [5.322, 5.004, 13.707], [4.206, 2.584, 13.672], [1.548, 2.595, 13.688], [0.468, 0.162, 13.683], [0.25, 1.776, 15.814], [1.372, 4.196, 15.808], [2.488, 6.607, 15.812], [2.918, 1.771, 15.806], [4.032, 4.192, 15.818], [5.154, 6.611, 15.805], [1.568, 2.598, 17.92], [2.68, 5.011, 17.922], [3.132, 0.172, 17.924], [4.229, 2.594, 17.92], [5.349, 5.016, 17.928], [0.465, 0.174, 17.922], [0.277, 1.785, 20.052], [1.388, 4.198, 20.054], [2.485, 6.625, 20.05], [2.933, 1.78, 20.046], [4.052, 4.202, 20.054], [5.143, 6.626, 20.048], [1.585, 2.599, 22.167], [2.704, 5.021, 22.16], [3.122, 0.185, 22.168], [4.25, 2.602, 22.156], [5.361, 5.025, 22.167], [0.463, 0.189, 22.161]]}}], "run_times": ["structure search with the learned potential PET-MAD, 2 runs (117 to 128 atoms): 967 to 993 s each on 16 vCPUs (AMD EPYC).", "r²SCAN relaxation in our DFT code (128 atoms): 598 s on 16 vCPUs (AMD EPYC).", "r²SCAN single point in our DFT code (128 atoms): 374 s on 16 vCPUs (AMD EPYC)."]}